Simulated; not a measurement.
{"formula": "Ba2Mg4Ga3Al", "space_group": "P-4m2", "property": "plasma frequency and Fermi velocity", "method": {"name": "r²SCAN", "program": "The DFT code and BoltzTraP2 26.3.1", "known_error": "In our tests on 28 metals, its plasma frequencies missed the measured ones by 13% in the median and were mostly too high, most of all in the magnets Fe and FeSn, at 1.7 and 2.6 times the measured."}, "notes": ["BoltzTraP2 interpolated the bands from 1260 irreducible k-points. The sums over the Fermi surface are at 300 K, without spin–orbit coupling. The plasma frequency is Drude's, unscreened. All electrons are taken to have one mean free path λ, which isn't calculated. Correlations that make electrons heavier are left out."], "structure": {"cell": {"a": 4.729, "c": 11.781}, "sites": [["Ba", "2g", 0, 0.5, 0.2501], ["Mg", "1a", 0, 0, 0], ["Mg", "1b", 0.5, 0.5, 0], ["Mg", "2g", 0, 0.5, 0.6327], ["Ga", "1c", 0.5, 0.5, 0.5], ["Ga", "2g", 0, 0.5, 0.8695], ["Al", "1d", 0, 0, 0.5]], "relaxed_in": "r²SCAN", "starting_structure": "a calculated one from the Alexandria database"}, "values": {"plasma_frequency_eV": 4.31, "rms_fermi_velocity_1e5_m_per_s": 5.79, "resistivity_times_mean_free_path_1e-16_ohm_m2": 15.9, "lowest_plasma_frequency_eV": 3.71, "highest_plasma_frequency_eV": 4.59, "resistivity_times_mean_free_path_along_best_axis_1e-16_ohm_m2": 14.1, "resistivity_times_mean_free_path_along_worst_axis_1e-16_ohm_m2": 21.3}, "ground_state": {"method": "r²SCAN", "program": "dft", "energy_above_hull_meV_per_atom": 79, "magnetic_order": "none"}, "notes_on_the_results": {"notes": ["The plasma frequency is 4.59 eV in the ab plane and 3.71 along c, with a root mean square of 4.31. On their own k-mesh, these sums have 0.56 states per eV and atom at the Fermi level.", "The resistivity times λ is 14.1 × 10⁻¹⁶ Ω m² in the ab plane and 21.3 along c, with a harmonic mean of 15.9."]}, "run_times": {"this_property": ["r²SCAN single point with band energies (10 atoms, 196 k-points, bands at 40 k-points): 19 s on 4 vCPUs (AMD EPYC).", "r²SCAN single point with band energies, 8 runs (10 atoms, 196 k-points): from 11 s (bands at 90 k-points) to 41 s (bands at 1,260 k-points) on 16 vCPUs, summing to 3.0 min.", "BoltzTraP2, band interpolation and Boltzmann transport, 5 runs (10 atoms, 6 bands): from 3 s (40 irreducible k-points) to 13 s (1,260 irreducible k-points) on 4 vCPUs, summing to 30 s.", "Together these used 50 vCPU-minutes."]}}